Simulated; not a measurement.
{"fragment": "MoF5", "formula": "MoF5", "face": "hexagonal MoSi₂(10-11)", "about": "Part of a network of reactions for the thermal atomic layer deposition of MoSi2 on itself. The slab was cut from the crystal at rev-vdW-DF2's lattice (a = 4.612, c = 6.600 Å), and is 6.8 Å thick, with its lowest 45% of atoms held and Si outermost. In rev-vdW-DF2 it had the lowest surface energy, by only 0.7%, of 24 endings of 6 low-index faces that aren't polar, each in its smallest cell, at chemical potentials midway between those of the film's equilibria with its two neighbouring solids. In rev-vdW-DF2's tests of this slab with Cl, CO and an adatom, a finer k-mesh than the energies' moved an energy of adsorption by up to 0.02 eV (1.5%), a wider cell (where the site was the same) by 0.02 eV (1.3%), and more held layers by 0.03 eV (2.0%), where the percentages are of those energies' mean size. The solid MoSi2 of a cycle's reactions is the usual form, against which this one's static energy is +0.028 eV an atom in rev-vdW-DF2. The film is taken to be this form of the crystal, though it may grow in another, or be amorphous.", "method": "Plane-wave PAW DFT. rev-vdW-DF2 made the structures and vibrations, from starts that learned potentials proposed, and r²SCAN+rVV10, optB88-vdW and RPBE are single points on those structures. optB88-vdW is close kin to rev-vdW-DF2, so their agreement shows little, and RPBE has no dispersion, so it binds large fragments too weakly. A star marks what is adsorbed. Each fragment is alone in its cell on a clean face, where a film that grows is crowded and rough. Energies are electronic, with no zero-point energy unless they say so. The slab is Mo18Si42, with its lowest 27 atoms held, in a cell of 1.07 nm² by 22.5 Å, with a dipole correction. Its k-mesh is 2×2 shifted for structures and 3×3 for energies, which are extrapolated from a Gaussian smearing of 0.2 eV. Each energy had a search for lower electronic states. rev-vdW-DF2's also tested for a magnet, and the other methods have spin only where it found one. Free molecules and solids were relaxed in rev-vdW-DF2 too, in cells and meshes of their own, and each method has one cutoff for them and the slab. Atoms count as bonded within 1.22 times the sum of their covalent radii plus 0.1 Å, and hollows of different stacking aren't told apart. Wavenumbers are with the slab held still, so by the reduced mass the stretch of a bond to one of its atoms is too low, by up to about half where that atom is much the lighter.", "search": "The learned potential PET-MAD relaxed 112 starts, which were made by bringing the free molecule down onto the face, and as that could put its centre on the slab, 72 more that were docked. It then tried 96 changes to the lowest. Another learned potential relaxed 144 more starts. DFT relaxed 2 of the proposed structures.", "known_errors": ["Against 9 binding energies of H, O and small molecules on Ru, Rh and Ir, derived from measurements, the mean absolute error was 0.33 eV (29% of the mean size) in rev-vdW-DF2, 0.49 (43%) in r²SCAN+rVV10, 0.33 (29%) in optB88-vdW and 0.29 (25%) in RPBE. In rev-vdW-DF2, all of them were too strong. RPBE's error is mostly that of NH₃ and two alkanes, which it binds too weakly or not at all. In rev-vdW-DF2, 7 differences between them of over 0.2 eV (0.61 on average) were 25% off, and 100% had the right sign. So rev-vdW-DF2 missed our pass mark (0.2 eV and 25%, with differences under 50% off and 85% right in sign). Trends between faces are barely tested. No measured case had a halogen, a precursor or a large ligand, or was on Mo or a compound.", "In all 26 whole reactions that were checked against tabulated enthalpies (of metal halides, carbonyls and RuO₄), all four methods put the way from the gaseous precursor to the film too far uphill, by a mean 1.6 to 1.9 eV a molecule (47% to 57% of the mean size). Their spread doesn't show this error, and how it's shared among the steps is unknown.", "A random 75 early fragments were searched again, about three times as hard and from another seed. In rev-vdW-DF2 that found a state over 0.1 eV lower (3% of a mean formation energy) in 6 of them, by at most 0.8 eV. The larger ones among them had had about 50 to 65 starts on PET-MAD, where later ones have 112."], "first_starts_that_became_something_else_on_PET-MAD": {"MoF4* + F*": 17, "MoF3* + 2 F*": 2, "MoF2* + 3 F*": 1}, "adsorption_energy_eV": {"reaction": "MoF5(g) → MoF5*", "unpaired_electrons_in_the_gas": 1, "rev-vdW-DF2": -2.34, "r²SCAN+rVV10": -2.96, "optB88-vdW": -2.46, "RPBE": -0.93, "range": "2.03 eV, 93% of their mean size (0.62 eV without RPBE)", "signs": "agree"}, "formation_energy_eV": {"reaction": "Mo(solid) + 5 HF(g) → MoF5* + 2.5 H2(g)", "rev-vdW-DF2": -2.96, "r²SCAN+rVV10": -3.81, "optB88-vdW": -3.5, "RPBE": -1.6, "range": "2.21 eV, 74% of their mean size (0.85 eV without RPBE)", "signs": "agree"}, "desorption": {"about": "Whole, by detailed balance with an ideal gas, assuming that every collision sticks with no barrier, on 15 sites a nm². It may react sooner. The adsorbate's atoms vibrate harmonically on a rigid slab, with imaginary modes and those under 50 cm⁻¹ raised to that, which understates the entropy of what is loosely bound.", "°C": [200, 300, 400], "rev-vdW-DF2_zero_point_change_on_adsorbing_eV": 0.02, "free_energy_of_adsorption_at_10_Pa_eV": {"rev-vdW-DF2": [-0.83, -0.53, -0.23], "r²SCAN+rVV10": [-1.46, -1.16, -0.86], "optB88-vdW": [-0.96, -0.66, -0.36], "RPBE": [0.57, 0.87, 1.17]}, "log10_rate_constant_per_s": {"rev-vdW-DF2": [-5.1, -0.9, 2.0], "r²SCAN+rVV10": [-11.8, -6.4, -2.7], "optB88-vdW": [-6.5, -2.1, 1.0], "RPBE": [9.8, 11.4, 12.5], "range": [21.6, 17.8, 15.2], "range_without_RPBE": [6.7, 5.5, 4.7]}}, "in_rev-vdW-DF2": {"bonded": "Mo to 2 Mo and 2 Si; F to 1 Si (×3); F to 1 Mo", "bonds_to_the_slab_Å": {"Mo1–Si(s)": [2.52, 2.54], "Mo1–Mo(s)": [2.96, 2.99], "F2–Si(s)": [1.79], "F3–Mo(s)": [2.19], "F4–Si(s)": [1.72], "F5–Si(s)": [1.72]}, "own_bonds_Å": {"Mo1–F2": 2.2, "Mo1–F3": 2.02, "Mo1–F4": 2.28, "Mo1–F5": 2.26, "Mo1–F6": 1.89}, "bader_charge_e": -2.23, "bader_charges_e": {"Mo1": 1.51, "F2": -0.8, "F3": -0.69, "F4": -0.82, "F5": -0.85, "F6": -0.59}, "work_function_eV": {"clean": 5.07, "with_it": 5.5}, "d_band_centre_of_the_bonded_atoms_when_clean_eV": -0.19, "moment_of_the_cell_μB": 0.94, "largest_move_of_a_slab_atom_Å": 1.09, "wavenumbers_cm-1": "86 104 137 151 157 166 185 194 208 225 231 252 329 441 445 473 499 622", "poses_and_their_eV_above_it_on_the_structures_mesh": [["Mo to 2 Mo and 2 Si; F to 1 Si (×3); F to 1 Mo", 0.0], ["Mo to 1 Mo and 3 Si; F to 1 Si (×3); F to 1 Mo", 0.04]], "structure_Å": "Mo1 0.00 0.00 0.98; F2 1.25 1.70 1.60; F3 -1.75 1.00 0.76; F4 1.84 -1.26 1.43; F5 -1.43 -1.75 1.01; F6 -0.36 -0.26 2.81; Mo(s) 0.21 -1.09 -1.77; Mo(s) -1.06 1.82 -1.15; Si(s) 1.42 1.73 -0.19; Si(s) 2.08 -0.83 -0.22; Si(s) -1.86 -2.28 -0.57"}, "notes_on_the_results": {"doubts": ["It moves an atom of the slab by 1.09 Å, so it doesn't simply lie on the face as that was cut."]}, "run_times": ["a search for a fragment's poses with the learned potential PET-MAD (66 atoms): 1,379 s on 16 vCPUs (Intel Xeon).", "relaxations with a learned potential, and not DFT (66 atoms): 19 s on one shared H100.", "rev-vdW-DF2 relaxation of a slab, 3 runs (60 to 66 atoms): 35 to 107 s each on 16 vCPUs (AMD EPYC, Intel Xeon).", "rev-vdW-DF2 single point on a slab, with a search for lower electronic states, 4 runs (60 to 66 atoms): 17 to 273 s each on 16 vCPUs (AMD EPYC, Intel Xeon).", "r²SCAN+rVV10 single point on a slab, with a search for lower electronic states, 2 runs (60 to 66 atoms): 61 to 255 s each on 16 vCPUs (AMD EPYC, Intel Xeon).", "optB88-vdW single point on a slab, with a search for lower electronic states, 2 runs (60 to 66 atoms): 89 to 101 s each on 16 vCPUs (AMD EPYC, Intel Xeon).", "RPBE single point on a slab, with a search for lower electronic states, 2 runs (60 to 66 atoms): 34 to 142 s each on 16 vCPUs (Intel Xeon).", "rev-vdW-DF2 force constants of an adsorbate by finite differences in the DFT code (66 atoms): 414 s on 16 vCPUs (Intel Xeon)."]}